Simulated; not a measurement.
{"formula": "Mg6ZrO8", "space_group": "Fm-3m", "property": "Seebeck coefficient against doping and temperature", "of": {"carriers": "holes"}, "method": {"name": "Boltzmann equation at a constant relaxation time, on r²SCAN's bands with spin–orbit coupling", "program": "The DFT code and BoltzTraP2 26.3.1", "known_error": "In our only tests with gaps over 1 eV in r²SCAN, on three oxides and TiCoSb, whose gaps reach 2.2 eV, it fell short of all 14 measured coefficients, typically by a third."}, "notes": ["BoltzTraP2 interpolated the bands from 63 k-points that symmetry leaves distinct, and misses further points near the edges by about 1 meV.", "Each mass is that of one parabolic band with as many holes and the same conductivity or Seebeck coefficient.", "While one sign of carrier conducts, the coefficient depends on how the relaxation time changes with energy, and not on its length. The second set of values has scattering in proportion to the density of states, which in doped crystals missed measurements by more, nearly always falling short, and sometimes had the wrong sign.", "Doping only moves the Fermi level in the static crystal's bands, which is crude at 10²¹ per cm³. Phonon drag and polarons are left out, and whether the crystal can be so doped or so heated isn't calculated.", "The remaining notes are on the crystal's structure and ground state.", "The gap in r²SCAN is typically 20 to 30% too narrow, by our tests."], "caution": "Some of these results are doubtful; see the notes after them.", "structure": {"cell": {"a": 8.577}, "sites": [["Mg", "24d", 0, 0.25, 0.25], ["Zr", "4a", 0, 0, 0], ["O", "8c", 0.25, 0.25, 0.25], ["O", "24e", 0.2404, 0, 0]], "relaxed_in": "r²SCAN", "starting_structure": "a guess, made by putting other elements into a structure that a learned potential had relaxed, and scaling its cell"}, "values": {"net_doping_per_cm3": [1e+18, 1e+19, 1e+20, 1e+21], "seebeck_coefficient_microvolt_per_K": {"300 K": [806, 608, 409, 211], "600 K": [856, 657, 459, 259], "900 K": [875, 677, 478, 279]}, "seebeck_coefficient_with_scattering_by_density_of_states_microvolt_per_K": {"300 K": [800, 602, 404, 208], "600 K": [860, 661, 463, 265], "900 K": [889, 691, 492, 294]}, "conductivity_over_relaxation_time_1e18_per_ohm_m_s": {"300 K": [0.0087, 0.087, 0.87, 8.4], "600 K": [0.0075, 0.075, 0.74, 7.3], "900 K": [0.0065, 0.065, 0.65, 6.4]}, "fermi_level_below_the_valence_band_top_eV": {"300 K": [-0.19, -0.13, -0.07, 0.0], "600 K": [-0.42, -0.3, -0.18, -0.06], "900 K": [-0.66, -0.48, -0.31, -0.12]}, "conductivity_mass_in_electron_masses": {"300 K": [3.2, 3.2, 3.2, 3.3], "600 K": [3.8, 3.8, 3.8, 3.9], "900 K": [4.3, 4.3, 4.3, 4.4]}, "seebeck_mass_in_electron_masses": {"300 K": [11, 11, 11, 11], "600 K": [8.2, 8.2, 8.2, 7.9], "900 K": [6.4, 6.4, 6.4, 6.2]}, "highest_power_factor_over_relaxation_time_1e10_W_per_m_K2_s": {"300 K": 37, "600 K": 49, "900 K": 50}, "doping_at_that_power_factor_per_cm3": {"300 K": 1e+21, "600 K": 1e+21, "900 K": 1e+21}, "seebeck_coefficient_at_that_power_factor_microvolt_per_K": {"300 K": 211, "600 K": 259, "900 K": 279}, "gap_of_these_bands_eV": 5.3}, "ground_state": {"method": "r²SCAN", "program": "dft", "energy_above_hull_meV_per_atom": 139, "magnetic_order": "none"}, "notes_on_the_results": {"notes": ["The bands have a gap of 5.30 eV, against a gap of 5.31 eV without spin–orbit coupling.", "Within 0.3 eV of their top, the valence bands have maxima at L (one valley), at L (4 valleys, 0.06 eV lower), at Γ (one valley, 0.07 eV lower) and at Γ (one valley, 0.14 eV lower). Valleys with a barrier of under 15 meV between them count as one.", "The highest power factor is sought among the dopings of 10¹⁷ to 10²¹ per cm³ that give the coefficient the carriers' own sign, and leave the Fermi level within 0.5 eV of the gap. At 300, 600 and 900 K it is still rising at one of those limits."]}, "run_times": {"this_property": ["r²SCAN+SOC single point with band energies, 3 runs (15 atoms, 4×4×4 k-mesh): from 6 s (bands at 10 k-points) to 15 s (bands at 73 k-points) on 16 vCPUs (AMD EPYC), summing to 28 s.", "BoltzTraP2, band interpolation and Boltzmann transport (15 atoms, 16 bands, 63 irreducible k-points): 7 s on 4 vCPUs (AMD EPYC).", "BoltzTraP2, band interpolation and search for valleys (15 atoms, 16 bands, 63 irreducible k-points): 3 s on 4 vCPUs (AMD EPYC).", "Together these used 8.1 vCPU-minutes."]}}